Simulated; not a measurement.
{"formula": "MgAs2O4", "space_group": "P4_2/mbc", "property": "effective masses", "method": {"name": "r²SCAN without spin–orbit coupling or phonons, as the bare bands' conductivity masses, averaged over each edge's carriers at 300 K", "program": "The DFT code and BoltzTraP2 26.3.1", "known_error": "In our tests against HSE06 with spin–orbit coupling, r²SCAN's mean masses were 8% off for the electrons of 12 semiconductors and 13% off for the holes of nine, which were mostly too light."}, "notes": ["A carrier's mass is the harmonic mean over directions.", "The distance to the next band is the least at one k-point, among the states within 0.1 eV of the edge.", "The remaining notes are on the crystal's structure and ground state.", "The gap in r²SCAN is typically 20 to 30% too narrow, by our tests."], "caution": "The crystal's structure or ground state is in some doubt; see the notes after the results.", "structure": {"cell": {"a": 8.304, "c": 5.684}, "sites": [["Mg", "4d", 0, 0.5, 0.25], ["As", "8h", 0.1709, 0.187, 0], ["O", "8g", 0.1838, 0.6838, 0.25], ["O", "8h", 0.1313, 0.3907, 0]], "relaxed_in": "r²SCAN", "starting_structure": "a calculated one from the Alexandria database"}, "values": {"electron_mass_mₑ": 1.1, "electron_masses_by_direction_mₑ": {"in the ab plane": 1.3, "along c": 0.91}, "electron_density_of_states_mass_mₑ": 1.1, "effective_density_of_conduction_states_at_300_K_per_cm3": 2.9e+19, "conduction_bottom_at": "Γ", "distance_to_the_next_conduction_band_eV": 0.22, "hole_mass_mₑ": 2.1, "hole_masses_by_direction_mₑ": {"in the ab plane": 3.2, "along c": 1.3}, "hole_density_of_states_mass_mₑ": 5.7, "effective_density_of_valence_states_at_300_K_per_cm3": 3.4e+20, "valence_top_at": "Γ", "distance_to_the_next_valence_band_eV": 0.0}, "ground_state": {"method": "r²SCAN", "program": "dft", "energy_above_hull_meV_per_atom": 0, "magnetic_order": "none"}, "notes_on_the_results": {"notes": ["Two bands meet at the valence top.", "The remaining notes are on the crystal's structure and ground state.", "Learned potentials relaxed some other structures of this formula and put them higher, and DFT didn't calculate them, so one may still be lower."]}, "run_times": {"this_property": ["r²SCAN single point with band energies, 6 runs (28 atoms, 24 k-points): from 10 s (bands at 24 k-points) to 36 s (bands at 320 k-points) on 16 vCPUs, summing to 2.7 min.", "BoltzTraP2, band interpolation and Boltzmann transport (28 atoms, 6 bands, 494 irreducible k-points): 10 s on 4 vCPUs (AMD EPYC).", "Together these used 44 vCPU-minutes."]}}